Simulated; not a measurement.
{"formula": "MnAs2O6", "space_group": "P-31m", "property": "electric field gradients and quadrupole couplings", "method": {"name": "r²SCAN+U (U = 1.7 eV on Mn)", "program": "dft", "known_error": "In our tests on 74 crystals, none a known magnet or with a U, 83 quadrupole couplings lay typically 10% from the measured ones, but small ones can be far off, and in four salts with nearly degenerate d orbitals Fe's Mössbauer splittings were mostly 1.6 to 3 times too large."}, "notes": ["The gradients are for atoms at rest. Vzz is the tensor's principal value of largest size. A coupling is the size of eQVzz/h, for the isotope's tabulated quadrupole moment Q (Stone, IAEA, INDC(NDS)-0833, 2021).", "The gradients are those of the magnetic state, whose order, uneven filling of the orbitals or slight distortion can give a site a gradient or an asymmetry that the structure's symmetry forbids. Where it makes a site's atoms differ, the largest is given. An NQR line leaves out the hyperfine field of that order, which would split it.", "The remaining notes are on the crystal's structure and ground state.", "In our tests on oxides of divalent Mn or Ni, the gap in r²SCAN with a U was mostly too narrow, by up to 1.8 eV.", "r²SCAN+U can choose the wrong magnetic order, or give one to a crystal that really has none."], "structure": {"cell": {"a": 4.811, "c": 4.711}, "sites": [["Mn", "1a", 0, 0, 0], ["As", "2d", "1/3", "2/3", 0.5], ["O", "6k", 0.369, 0, 0.284]], "relaxed_in": "r²SCAN+U (U = 1.7 eV on Mn)", "starting_structure": "a calculated one from the Materials Project"}, "values": {"sites": {"Mn": {"Vzz_1e21_V_per_m2": -1.82, "asymmetry": 0.0, "isotope": "55Mn", "quadrupole_coupling_size_MHz": 14.5, "highest_NQR_line_MHz": 4.35}, "As": {"Vzz_1e21_V_per_m2": 1.85, "asymmetry": 0.0, "Vzz_axis": "along c", "isotope": "75As", "quadrupole_coupling_size_MHz": 13.9, "highest_NQR_line_MHz": 6.96}, "O": {"Vzz_1e21_V_per_m2": -12.6, "asymmetry": 0.61, "isotope": "17O", "quadrupole_coupling_size_MHz": 7.78, "highest_NQR_line_MHz": 2.2}}}, "ground_state": {"method": "r²SCAN+U", "program": "dft", "energy_above_hull_meV_per_atom": 0, "magnetic_order": "antiferromagnetic"}, "notes_on_the_results": {"notes": ["By Löwdin's projections, As's p orbital along the axis of Vzz holds 0.65 electrons, and the two across it 0.66 each on average. These counts move charge from anions to cations, so they compare only between sites with like neighbours, and to about 0.03 electron. In our tests an imbalance of under 0.2 electron followed the gradient poorly."]}, "run_times": {"this_property": ["r²SCAN+U single point with electric field gradients (36 atoms, 128 k-points, spin-polarised): 33 s on 16 vCPUs (AMD EPYC).", "r²SCAN+U single point (36 atoms, 128 k-points, spin-polarised): 45 s on 16 vCPUs (AMD EPYC).", "Together these used 21 vCPU-minutes."]}}